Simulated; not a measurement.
{"formula": "Zr2Co3Ga5", "space_group": "Ibam", "property": "plasma frequency and Fermi velocity", "method": {"name": "r²SCAN", "program": "The DFT code and BoltzTraP2 26.3.1", "known_error": "In our tests on 28 metals, its plasma frequencies missed the measured ones by 13% in the median and were mostly too high, most of all in the magnets Fe and FeSn, at 1.7 and 2.6 times the measured."}, "notes": ["BoltzTraP2 interpolated the bands from 832 irreducible k-points. The sums over the Fermi surface are at 300 K, without spin–orbit coupling. The plasma frequency is Drude's, unscreened. All electrons are taken to have one mean free path λ, which isn't calculated. Correlations that make electrons heavier are left out.", "These are the figures of the magnetic order that is given, and can change much with that order.", "The remaining notes are on the crystal's structure and ground state.", "r²SCAN puts the magnetic metals Cr, Fe and Co too low in energy beside many of their compounds, so one that has been made can seem unstable, most of all where that element is among its competing phases.", "r²SCAN can give a metal moments that are too large, or that the real one lacks, and can choose the wrong order."], "caution": "The crystal's structure or ground state is in some doubt; see the notes after the results.", "structure": {"cell": {"a": 9.282, "b": 12.238, "c": 5.272}, "sites": [["Zr", "8j", 0.2233, 0.35, 0], ["Co", "4a", 0, 0, 0.25], ["Co", "8j", 0.0786, 0.6512, 0], ["Ga", "4b", 0.5, 0, 0.25], ["Ga", "8g", 0, 0.2008, 0.25], ["Ga", "8j", 0.1885, 0.0841, 0]], "relaxed_in": "r²SCAN", "starting_structure": "a calculated one from the Alexandria database"}, "values": {"plasma_frequency_eV": 1.92, "rms_fermi_velocity_1e5_m_per_s": 2.71, "resistivity_times_mean_free_path_1e-16_ohm_m2": 39.1, "lowest_plasma_frequency_eV": 1.77, "highest_plasma_frequency_eV": 2.11, "resistivity_times_mean_free_path_along_best_axis_1e-16_ohm_m2": 31.0, "resistivity_times_mean_free_path_along_worst_axis_1e-16_ohm_m2": 47.7, "spin_polarisation_of_current_percent": 52}, "ground_state": {"method": "r²SCAN", "program": "dft", "energy_above_hull_meV_per_atom": 51, "magnetic_order": "ferromagnetic", "kind_of_order_is_decided_in_this_method": false}, "notes_on_the_results": {"notes": ["The plasma frequency is 2.11 eV along c, 1.85 along b and 1.77 along a, with a root mean square of 1.92.", "The resistivity times λ is 31.0 × 10⁻¹⁶ Ω m² along c, 42.7 along b and 47.7 along a, with a harmonic mean of 39.1.", "The mean plasma frequency is 1.67 eV for the majority spin and 0.94 eV for the minority spin, which add in squares. In these sums the two spins have 0.22 and 0.07 states per eV and atom, with root-mean-square velocities of 2.71 and 2.71 × 10⁵ m/s. With one relaxation time, the current's spin polarisation is 52%, in favour of the majority spin.", "The remaining notes are on the crystal's structure and ground state.", "The magnetic order is undecided, since the lowest states are too close to rank with confidence."]}, "run_times": {"this_property": ["r²SCAN single point with band energies, 8 runs (20 atoms, 288 k-points, spin-polarised): from 40 s (bands at 54 k-points) to 2.6 min (bands at 320 k-points) on 16 vCPUs (Intel Xeon), summing to 14 min.", "BoltzTraP2, band interpolation and Boltzmann transport, 4 runs (20 atoms, 16 bands): from 4 s (54 irreducible k-points) to 7 s (832 irreducible k-points) on 4 vCPUs (Intel Xeon), summing to 21 s.", "Together these used 3.7 vCPU-hours."]}}